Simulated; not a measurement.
{"reaction": "[Cr(C₂H₃N₃)(H₂O)₅]³⁺ + C₂H₃N₃ ⇌ [Cr(C₂H₃N₃)₂(H₂O)₄]³⁺ + H₂O", "what": "Binding of C₂H₃N₃, to give Cr(III) with 2 × 1,2,4-triazole, at a net charge of +3", "ligand": {"name": "1,2,4-triazole", "as_a_neutral_molecule": "C₂H₃N₃", "SMILES_without_its_movable_protons,_and_with_its_donors_numbered": "c1[n:3]c[n-:1][n:2]1"}, "about": "An equilibrium in water at 25 °C and infinite dilution, of the sort that decides what wet etches, cleans and polishes dissolve and keep in solution. A complex here has one central atom, and is given in its lowest form found, with whatever number of bound waters that has. Ions and ligands are crossed to fill series, so many of these species would really precipitate, polymerise or react further, or form too slowly to be seen, and none of that is considered.", "series": ["Binding of C₂H₃N₃, to give M(III) with 2 × 1,2,4-triazole, at a net charge of +3", "Binding of L, with a charge of 0, to give Cr(III) with 2 × L, at a net charge of +3", "Binding of C₂H₃N₃, to give Cr(III) with n × 1,2,4-triazole, at a net charge of +3"], "method": {"solvent": "There are two models of the water, both inside a continuum. The fuller one gives each solute 12 explicit outer waters, beyond any that are bound to its centre. The other has no outer waters. The continuum has no hydrogen bonds, and hydrates small or highly charged ions too weakly, so without outer waters a reaction that neutralises charge is often too favourable by many powers of ten.", "structures": "The learned potential OrbMol-v2, with a cheap continuum and corrections from DFT, searched the number of bound waters, the donors, the protons' places, the shape and the conformation. The lowest forms were then relaxed in B3LYP-D4 by PySCF, in C-PCM water with SMD's radii, with def2-SVP on H to F, def2-TZVP on heavier atoms (less the main groups' f functions), and diffuse functions on N, chalcogens and halogens. They were ranked by their free energy in ωB97M-V, the main method, less 8 kJ/mol for each bound water, which is our estimate of its gain from outer waters. The lowest was given outer waters, as were any close second and any likely form with one or two more bound waters, which may last only among outer ones. The lowest of those was then taken, by that method and the potential's vibrations, or by DFT's own where those were in doubt. It's used in every method. The model with no outer waters uses the form from which that cluster was begun, which needn't be its own lowest. Except under its clusters, a species is described below as it is with no outer waters.", "outer_waters": "The learned potential searched about 250 arrangements of the outer waters on that form, and B3LYP-D4 relaxed the whole of the likeliest cluster in which the solute keeps its protons and ligands. Its vibrations are from one-sided differences of DFT's forces, less the potential's estimate of their anharmonic error. A solute X has the chemical potential of X(H₂O)₁₂, less that of (H₂O)₁₂ at a twelfth of the liquid's concentration. One minimum so stands for the liquid's many arrangements. Bound waters may come off as it relaxes, which leaves more than 12 outer ones, and those further ones are subtracted at water's own chemical potential. The solute's conformation isn't searched again among the waters, so it may keep an inner hydrogen bond that they would really open. A free ligand, or an ion with only water's ligands, usually has the mean of two or three independent searches. Any CCSD(T) value with outer waters is ωB97M-V's, plus what CCSD(T) changes in the reaction without them, in which each proton is for this counted as H₃O⁺ less H₂O. There is none if a species has another form among the waters.", "free_energies": "All methods share the terms for nuclear motion: a rigid rotor with B3LYP-D4's unscaled harmonic vibrations, from differences of its forces, with Grimme's free-rotor entropy for modes under about 100 cm⁻¹. Small imaginary wavenumbers, which waters' nearly free turns often give, count as real. The terms include the spin's multiplicity and the symmetry number, which for a complex and its clusters is that of its donors on the nearest ideal polyhedron, halved if it's chiral and its ligand isn't. A linear complex has the whole molecule's, if that is larger. Other forms, conformers and orbital degeneracy aren't counted. Solutes are at 1 mol/L, and water is the pure liquid.", "energies": "Final energies are single points by PySCF, in the def2-TZVPD basis with density fitting, in SMD's continuum of water at 25 °C, with SMD18's radii for Br and I and at least 2 Å for each metal. Elements past Kr have def2's scalar-relativistic core potentials, and there is no other relativity, no spin–orbit coupling and no counterpoise correction. The second continuum is C-PCM, with 1.2 times the van der Waals radii (1.32 Å for H, and at least 2.4 Å for metals) and no surface tensions. The values in a vacuum are on the same structures. There most ions with two or more negative charges don't bind their last electrons, which only the basis holds in. Open shells are unrestricted. Several fillings of the centre's open shell were tried where its levels lie close.", "water": "With outer waters, a water molecule's chemical potential is the step from (H₂O)₁₂ to (H₂O)₁₃, by the means of about 16 searches of each. Without them, it's that of one molecule in the continuum, at 55.34 mol/L.", "properties": "Charges, spins and Wiberg's bond orders are of ωB97M-V's orbitals in SMD, in intrinsic atomic orbitals that are built on the free atoms' Hartree–Fock orbitals. The frontier levels are that calculation's too, where the lowest empty one is often a diffuse state, and the dipole is about the centre of mass.", "tests": "Of 464 species that were searched again with twice the starts, 13 came out over 14 kJ/mol lower with outer waters, which is 2.5 powers of ten in a constant, and 13 as much higher. The largest fall was 25 kJ/mol. Of 925 searches of outer waters on ions that had several, 1 ended over 25 kJ/mol above their middle one, or the lower of two. Such a stray is left out, but wouldn't be noticed in a complex with a ligand, which nearly always has only one. In 189 reactions with no outer waters, ωB97M-V/def2-QZVPPD was 2.9 kJ/mol from the main method on average (4.2% of their free energies' mean size). In 189 reactions with no outer waters, ωB97M-V by Psi4 was 0.9 kJ/mol from the main method on average (1.3% of their free energies' mean size).", "runs": "The runs below include those on rival forms, whose warnings needn't apply to the forms that are used."}, "results": [{"model": "with 12 outer waters", "equation": "[Cr(C₂H₃N₃)(H₂O)₅]³⁺ + C₂H₃N₃ ⇌ [Cr(C₂H₃N₃)₂(H₂O)₄]³⁺ + H₂O", "known_error": "Against 553 binding constants that were measured, or follow from measured constants, ωB97M-V's values with 12 outer waters were 2.5 powers of ten off on average (50% of their mean size), with a mean error of +1.8. The other methods' average misses were: PBE0-D3(BJ) 3.3, r²SCAN-D4 2.9, CCSD(T) 2.5 (on 131). Between like-charged cases that differ only in the ion or the ligand, the 2741 changes were off by 67% of their measured mean size, and 92% of the 1754 of a power of ten or more had the right sign. Within one oxidation state, the 2708 changes were off by 67% of their measured mean size, and 92% of the 1736 of a power of ten or more had the right sign. The check of ωB97M-V, whose marks were 2 powers of ten, 50% and 85%, was missed. For the 270 with a ligand that we class, like this one, as binding by one donor, the mean error was +0.3, with a standard deviation of 1.9. For the 16 with this ion, the mean error was +0.8, with a standard deviation of 3.0. Too few have this case's charges or this ligand to give an error for those.", "scatter": "Independent searches of one solute's outer waters scatter by about 6 kJ/mol, which here is a standard deviation of about 1.5 in the value.", "log₁₀ K of binding": {"ωB97M-V": 1.8, "PBE0-D3(BJ)": 1.7, "r²SCAN-D4": 1.5}, "agreement": "The 3 methods agree in sign, and span 0.3, or 17% of ωB97M-V's value. They share the structures and the model of the water, whose errors aren't in that spread."}, {"model": "with no outer waters", "equation": "[Cr(C₂H₃N₃)(H₂O)₅]³⁺ + C₂H₃N₃ ⇌ [Cr(C₂H₃N₃)₂(H₂O)₄]³⁺ + H₂O", "known_error": "Against 553 binding constants that were measured, or follow from measured constants, ωB97M-V's values with no outer waters were 9.3 powers of ten off on average (185% of their mean size), with a mean error of +9.3. The other methods' average misses were: PBE0-D3(BJ) 10.0, r²SCAN-D4 10.1, LC-ωPBE-D3(BJ) 10.4, CCSD(T) 9.1 (on 188). Between like-charged cases that differ only in the ion or the ligand, the 2741 changes were off by 121% of their measured mean size, and 93% of the 1754 of a power of ten or more had the right sign. Within one oxidation state, the 2708 changes were off by 120% of their measured mean size, and 93% of the 1736 of a power of ten or more had the right sign. The check of ωB97M-V, whose marks were 2 powers of ten, 50% and 85%, was missed. For the 270 with a ligand that we class, like this one, as binding by one donor, the mean error was +6.9, with a standard deviation of 5.1. For the 16 with this ion, the mean error was +14.1, with a standard deviation of 9.2. Too few have this case's charges or this ligand to give an error for those.", "log₁₀ K of binding": {"ωB97M-V": 3.2, "PBE0-D3(BJ)": 4.4, "r²SCAN-D4": 4.0, "LC-ωPBE-D3(BJ)": 4.7}, "agreement": "The 4 methods agree in sign, and span 1.5, or 47% of ωB97M-V's value. They share the structures and the model of the water, whose errors aren't in that spread.", "in_another_continuum": {"ωB97M-V in C-PCM": 7.6}}], "free_energy's_parts_kJ_per_mol": {"ωB97M-V energy in a vacuum": -298.4, "ωB97M-V SMD solvation": 258.9, "B3LYP-D4 nuclear motion, with spin and symmetry": 21.2, "total with no outer waters": -18.3, "ωB97M-V change to the model with outer waters": 8.1, "total with 12 outer waters": -10.2}, "species": [{"species": "[Cr(C₂H₃N₃)(H₂O)₅]³⁺", "spin": "quartet", "spins_tried": ["quartet"], "ωB97M-V_⟨S²⟩": 3.765, "coordination_number": 6, "shape": "octahedral", "opposite_each_other": ["H₂O and H₂O", "H₂O and H₂O", "H₂O and ring N (like atom 3) of C₂H₃N₃"], "bonds_to_the_centre": [{"donor": "ring N (like atom 3) of C₂H₃N₃", "B3LYP-D4_lengths_Å": [2.023], "ωB97M-V_bond_orders": [0.44]}, {"donor": "H₂O", "B3LYP-D4_lengths_Å": [1.994, 1.995, 1.997, 1.997, 2.015], "ωB97M-V_bond_orders": [0.36, 0.36, 0.36, 0.36, 0.33]}], "ωB97M-V_charges_e": {"Cr": 1.59, "C₂H₃N₃": 0.3, "H₂O, on average": 0.22}, "ωB97M-V_spin_on_the_centre": 2.96, "the_ligands'_movable_protons_are_on": {"ring N (like atom 1)": 1}, "most_positive_proton": {"on": "O", "ωB97M-V_charge_e": 0.456, "B3LYP-D4_bond_length_Å": 0.974}, "ωB97M-V_levels_eV": {"highest filled": -10.96, "lowest empty": -0.473}, "ωB97M-V_dipole_D": 15.77, "ωB97M-V_SMD_solvation_energy_kJ_per_mol": -1868.9, "B3LYP-D4_zero_point_energy_kJ_per_mol": 496.5, "symmetry_number": 4, "searched": {"relaxations by the learned potential": 528, "constitutions ranked by DFT": 26, "forms that DFT began to relax": 9}, "other_forms": [{"form": "[Cr(C₂H₃N₃)(H₂O)₅]³⁺", "spin": "quartet", "shape": "octahedral", "donors": {"ring N (like atom 1) of C₂H₃N₃": 1, "H₂O": 5}, "the_ligands'_movable_protons_are_on": {"ring N (like atom 3)": 1}, "free_energy_above_it_with_no_outer_waters_kJ_per_mol": {"ωB97M-V": 2.5, "PBE0-D3(BJ)": 0.7, "r²SCAN-D4": -0.5, "LC-ωPBE-D3(BJ)": 2.1}}], "forms_compared_with_outer_waters": {"about": "Each is from its own search, and as DFT left it. Their free energies are by ωB97M-V and the learned potential's vibrations, and are unsure by about 10 kJ/mol. ", "forms": [{"form": "[Cr(C₂H₃N₃)(H₂O)₅]³⁺", "spin": "quartet", "shape": "octahedral", "donors": {"ring N (like atom 3) of C₂H₃N₃": 1, "H₂O": 5}, "the_ligands'_movable_protons_are_on": {"ring N (like atom 1)": 1}, "free_energy_kJ_per_mol": 0}, {"form": "[Cr(C₂H₃N₃)(H₂O)₅]³⁺", "spin": "quartet", "shape": "octahedral", "donors": {"ring N (like atom 1) of C₂H₃N₃": 1, "H₂O": 5}, "the_ligands'_movable_protons_are_on": {"ring N (like atom 3)": 1}, "free_energy_kJ_per_mol": 15}]}, "its_clusters_with_outer_waters": [{"hydrogen_bonds_given_to_the_outer_waters": 10, "hydrogen_bonds_taken_from_them": 1, "ωB97M-V_charge_on_them_e": 0.91, "B3LYP-D4_bonds_to_the_centre_Å": {"ring N (like atom 3) of C₂H₃N₃": [2.05], "H₂O": [1.977, 1.991, 1.992, 1.993, 2.021]}, "ωB97M-V_chemical_potential_less_that_with_no_outer_waters_kJ_per_mol": -94.1}]}, {"species": "C₂H₃N₃", "spin": "singlet", "the_ligands'_movable_protons_are_on": {"ring N (like atom 1)": 1}, "most_positive_proton": {"on": "N", "ωB97M-V_charge_e": 0.378, "B3LYP-D4_bond_length_Å": 1.02}, "ωB97M-V_most_negative_donor's_charge_e": -0.51, "ωB97M-V_levels_eV": {"highest filled": -10.079, "lowest empty": 1.347}, "ωB97M-V_dipole_D": 4.02, "ωB97M-V_SMD_solvation_energy_kJ_per_mol": -46.5, "B3LYP-D4_zero_point_energy_kJ_per_mol": 157.5, "symmetry_number": 1, "searched": {"relaxations by the learned potential": 132, "constitutions ranked by DFT": 2, "forms that DFT began to relax": 2}, "its_clusters_with_outer_waters": [{"hydrogen_bonds_given_to_the_outer_waters": 1, "hydrogen_bonds_taken_from_them": 3, "ωB97M-V_charge_on_them_e": -0.1, "ωB97M-V_chemical_potential_less_that_with_no_outer_waters_kJ_per_mol": 20.5}, {"hydrogen_bonds_given_to_the_outer_waters": 1, "hydrogen_bonds_taken_from_them": 3, "ωB97M-V_charge_on_them_e": -0.1, "ωB97M-V_chemical_potential_less_that_with_no_outer_waters_kJ_per_mol": 21.4}, {"hydrogen_bonds_given_to_the_outer_waters": 1, "hydrogen_bonds_taken_from_them": 2, "ωB97M-V_charge_on_them_e": -0.1, "ωB97M-V_chemical_potential_less_that_with_no_outer_waters_kJ_per_mol": 20.8}]}, {"species": "[Cr(C₂H₃N₃)₂(H₂O)₄]³⁺", "spin": "quartet", "spins_tried": ["quartet"], "ωB97M-V_⟨S²⟩": 3.768, "coordination_number": 6, "shape": "octahedral", "opposite_each_other": ["H₂O and H₂O", "H₂O and ring N (like atom 1) of C₂H₃N₃", "H₂O and ring N (like atom 1) of C₂H₃N₃"], "bonds_to_the_centre": [{"donor": "ring N (like atom 1) of C₂H₃N₃", "B3LYP-D4_lengths_Å": [2.022, 2.026], "ωB97M-V_bond_orders": [0.43, 0.43]}, {"donor": "H₂O", "B3LYP-D4_lengths_Å": [1.996, 1.999, 2.022, 2.024], "ωB97M-V_bond_orders": [0.36, 0.36, 0.32, 0.32]}], "ωB97M-V_charges_e": {"Cr": 1.53, "C₂H₃N₃, on average": 0.35, "H₂O, on average": 0.19}, "ωB97M-V_spin_on_the_centre": 2.99, "the_ligands'_movable_protons_are_on": {"ring N (like atom 3)": 2}, "most_positive_proton": {"on": "O", "ωB97M-V_charge_e": 0.452, "B3LYP-D4_bond_length_Å": 0.974}, "ωB97M-V_levels_eV": {"highest filled": -10.93, "lowest empty": -0.312}, "ωB97M-V_dipole_D": 5.73, "ωB97M-V_SMD_solvation_energy_kJ_per_mol": -1625.7, "B3LYP-D4_zero_point_energy_kJ_per_mol": 594.8, "symmetry_number": 2, "searched": {"relaxations by the learned potential": 264, "constitutions ranked by DFT": 17, "forms that DFT began to relax": 9}, "B3LYP-D4_harmonic_wavenumbers_cm⁻¹": "35 42 52 57 79 93 112 129 166 171 181 185 203 212 224 234 273 293 306 331 333 412 414 429 464 482 493 626 631 632 649 695 700 706 712 719 736 836 846 892 893 915 917 981 982 997 999 1083 1085 1124 1125 1168 1169 1232 1235 1351 1352 1447 1450 1532 1542 1556 1565 1580 1584 1596 1596 3290 3291 3300 3300 3399 3403 3566 3567 3709 3712 3744 3754 3783 3787", "B3LYP-D4_atoms_Å": "Cr 0.000 0.000 0.000; C -0.576 -1.883 -3.554; N 0.769 -1.725 -3.700; C 1.207 -1.080 -2.603; N 0.164 -0.856 -1.824; N -0.961 -1.360 -2.417; H -1.217 -2.372 -4.285; H 2.238 -0.798 -2.401; C 1.614 -3.306 1.738; N 0.336 -3.776 1.710; C -0.421 -2.812 1.153; N 0.370 -1.798 0.858; N 1.652 -2.103 1.223; H 2.462 -3.861 2.135; H -1.493 -2.869 0.981; O 1.973 0.286 0.101; O -0.220 1.825 -0.848; O -0.264 0.838 1.821; O -1.949 -0.432 -0.110; H 2.300 1.129 0.461; H -0.661 2.508 -0.312; H -1.148 1.179 2.047; H -2.132 -0.838 -0.994; H 0.009 -4.684 2.047; H 1.340 -2.031 -4.490; H -2.580 0.299 0.018; H 0.378 1.512 2.103; H -0.599 1.887 -1.743; H 2.386 -0.456 0.611", "its_clusters_with_outer_waters": [{"hydrogen_bonds_given_to_the_outer_waters": 9, "hydrogen_bonds_taken_from_them": 1, "ωB97M-V_charge_on_them_e": 0.75, "B3LYP-D4_bonds_to_the_centre_Å": {"ring N (like atom 1) of C₂H₃N₃": [2.03, 2.053], "H₂O": [1.954, 2.001, 2.013, 2.025]}, "ωB97M-V_chemical_potential_less_that_with_no_outer_waters_kJ_per_mol": -74.1}], "the_first_cluster's_B3LYP-D4_atoms_Å": "Cr 0.000 0.000 0.000; C -0.096 -1.252 -3.875; N 1.256 -1.107 -3.819; C 1.537 -0.699 -2.568; N 0.406 -0.603 -1.896; N -0.632 -0.952 -2.716; H -0.638 -1.574 -4.761; H 2.530 -0.488 -2.187; C 1.677 -3.667 0.925; N 0.508 -3.816 1.604; C -0.167 -2.664 1.438; N 0.560 -1.851 0.691; N 1.727 -2.483 0.362; H 2.452 -4.429 0.869; H -1.149 -2.448 1.849; O 1.785 0.711 0.359; O -0.576 1.767 -0.742; O -0.619 0.550 1.834; O -1.858 -0.741 -0.318; H 1.995 1.676 0.198; H -0.475 2.553 -0.136; H -1.566 0.826 1.846; H -1.990 -0.854 -1.286; H 0.193 -4.657 2.147; H 1.949 -1.271 -4.589; H -2.574 -0.168 0.055; H -0.090 1.252 2.314; H -0.152 2.021 -1.618; H 2.639 0.186 0.271; O -0.127 3.851 0.852; H 0.039 3.512 1.764; H -0.718 4.613 0.933; O 3.368 2.726 2.666; H 3.867 1.864 2.653; H 3.873 3.321 3.240; O 2.487 3.251 0.132; H 2.922 3.220 1.018; H 1.623 3.693 0.281; O -0.263 -6.065 3.000; H -1.130 -6.414 2.738; H -0.329 -5.939 3.960; O 3.930 -0.755 0.143; H 3.350 -1.540 0.022; H 4.316 -0.503 -0.735; O 4.695 0.372 2.544; H 4.446 -0.236 3.256; H 4.454 -0.094 1.710; O 3.245 2.497 -2.378; H 3.081 2.844 -1.468; H 3.689 3.217 -2.851; O -3.265 0.951 1.228; H -3.525 1.821 0.884; H -4.009 0.658 1.778; O 4.827 0.224 -2.228; H 4.328 1.074 -2.295; H 5.763 0.475 -2.222; O 0.690 2.494 3.071; H 1.679 2.553 3.008; H 0.463 2.634 4.002; O 0.560 2.357 -3.042; H 0.309 3.232 -3.375; H 1.533 2.411 -2.881; O 3.061 -1.542 -5.854; H 3.801 -2.116 -5.600; H 3.481 -0.727 -6.173"}], "run_times": ["a search by a learned potential (OrbMol-v2, with a cheap continuum), with single points by B3LYP-D4 in C-PCM water in PySCF, 3 runs (3 to 24 atoms): 18 to 341 s each on 8 vCPUs (AMD EPYC, Intel Xeon).", "relaxation of the likeliest forms by B3LYP-D4 in C-PCM water, in PySCF, 2 runs (24 to 29 atoms): 721 to 1,872 s each on 16 vCPUs (AMD EPYC, Intel Xeon).", "a search by a learned potential (OrbMol-v2, with a cheap continuum), with single points and forces by B3LYP-D4 in C-PCM water in PySCF, 2 runs (24 atoms): 582 to 902 s each on 8 vCPUs (AMD EPYC, Intel Xeon).", "relaxation of the likeliest forms by B3LYP-D4 in C-PCM water, in PySCF, 2 runs (3 to 8 atoms): 17 to 44 s each on 4 vCPUs (AMD EPYC).", "vibrations by B3LYP-D4 in C-PCM water, in PySCF, 2 runs (3 to 8 atoms): 5 to 62 s each on 4 vCPUs (AMD EPYC).", "def2-TZVPD single points in PySCF, in four functionals in SMD water, and in ωB97M-V also in C-PCM and a vacuum, 6 runs (3 to 24 atoms): 11 to 1,390 s each on 4 vCPUs (AMD EPYC, Intel Xeon).", "vibrations by B3LYP-D4 in C-PCM water, in PySCF, 2 runs (24 atoms): 887 to 934 s each on 16 vCPUs (AMD EPYC).", "a search of outer waters by a learned potential (OrbMol-v2, with a cheap continuum), 6 runs (44 to 65 atoms): 694 to 1,947 s each on 32 vCPUs (AMD EPYC, Intel Xeon).", "relaxation with outer waters by B3LYP-D4 in C-PCM water, in PySCF, 3 runs (60 to 65 atoms): 712 to 1,265 s each on 32 vCPUs (AMD EPYC).", "def2-TZVPD single points in PySCF, in three functionals in SMD water, 3 runs (60 to 65 atoms): 1,497 to 2,178 s each on 32 vCPUs (AMD EPYC, Intel Xeon).", "vibrations with outer waters by B3LYP-D4 in C-PCM water, in PySCF, 13 runs (44 to 65 atoms): 1,163 to 3,606 s each on 32 vCPUs (AMD EPYC, Intel Xeon).", "relaxation with outer waters by B3LYP-D4 in C-PCM water, in PySCF, 3 runs (44 atoms): 395 to 571 s each on 16 vCPUs (AMD EPYC).", "def2-TZVPD single points in PySCF, in three functionals in SMD water, 3 runs (44 atoms): 509 to 604 s each on 16 vCPUs (AMD EPYC).", "a search by a learned potential (OrbMol-v2, with a cheap continuum), with single points and forces by B3LYP-D4 in C-PCM water in PySCF (29 atoms): 1,111 s on 16 vCPUs (AMD EPYC).", "def2-TZVPD single points in PySCF, in four functionals in SMD water, and in ωB97M-V also in C-PCM and a vacuum, 4 runs (29 atoms): 1,113 to 1,607 s each on 8 vCPUs (AMD EPYC, Intel Xeon).", "vibrations by B3LYP-D4 in C-PCM water, in PySCF (29 atoms): 919 s on 32 vCPUs (AMD EPYC)."]}